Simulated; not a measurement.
{"property": "how strain changes a point defect's energies", "host": "fcc Rh", "formula": "Rh", "defect": "Ag on a site of Rh", "symbol": "Ag_Rh", "method": "Plane-wave PAW DFT, in a supercell of 108 sites with 6×6×6 k-points, Methfessel–Paxton smearing of 0.2 eV and the defect's own symmetry, at 0 K and without vibrations, dispersion or spin–orbit coupling. It started on that site and was rattled and relaxed, and no other site was searched. PBEsol relaxed the atoms to 0.005 eV/Å without strain, and to 0.01 at each strain of the series. r²SCAN and RPBE each moved the atoms again, without strain. Each method has its own lattice and elastic constants, and its cutoff's middle is 390 eV in PBEsol, 450 eV in r²SCAN and 390 eV in RPBE. Each relaxed cell was searched for lower electronic states of that symmetry. A strained one starts from the unstrained structure and magnetic order, so another form may come lower under strain. Dipoles come from the stress less the perfect supercell's, averaged over the defect's own symmetry.", "known_error": "On about 4×4×4 k-points the main method (PBEsol, or RPBE in Fe, Co and Ni) missed 63 measured volumes of solutes and vacancies in elemental metals by just over 25% of their mean size on average, with every clear sign right, which narrowly fails a mark that was set beforehand. It was worst in iron and for both vacancies that were checked, whose contractions came out about twice the measured ones. No compound was checked. The series' departures from straight lines depend on the k-mesh, and are unsure.", "definitions": "Strain and stress are positive in tension. The conventional cell's a lies along x and its b in the plane of x and y, and tensors are listed as xx, yy, zz, yz, xz and xy. The elastic dipole is minus the formation energy's slope in the strain, with the atoms' chemical potentials fixed. The relaxation volume is that energy's slope in the pressure, where 1 Å³ is 6.24 meV/GPa. It's the crystal's change of volume at a fixed number of sites. An atom's listed neighbours are only its nearest, and may leave out bonds that are over about a tenth longer. Under biaxial strain the crystal is a film on the named plane with a free face, and under uniaxial stress a bar along the named direction with free sides, both by linear elasticity.", "notes": [], "host_crystal": {"space_group": "Fm-3m", "a_b_c_Å": {"PBEsol": [3.78, 3.78, 3.78], "r²SCAN": [3.8, 3.8, 3.8], "RPBE": [3.853, 3.853, 3.853]}, "volume_per_atom_Å3": {"PBEsol": 13.5, "r²SCAN": 13.72, "RPBE": 14.3}, "bulk_modulus_GPa": {"PBEsol": 296, "r²SCAN": 282, "RPBE": 239}, "elastic_constants_in_PBEsol_GPa": {"C11": 473, "C12": 208, "C44": 214}}, "structure_in_PBEsol": {"point_group_within_0.04_Å": "m-3m", "in_words": "One Ag has 12 Rh at 2.71 Å, and lies on a site of Rh, which in the perfect crystal has 12 neighbours at a mean 2.67 Å.", "nearest_atoms_Å": ["Ag 0.00 0.00 0.00", "Rh 1.92 1.92 0.00", "Rh 1.92 0.00 1.92", "Rh 1.92 0.00 -1.92", "Rh -1.92 1.92 0.00", "Rh -1.92 -1.92 0.00", "Rh 0.00 -1.92 -1.92", "Rh -1.92 0.00 1.92", "Rh 0.00 1.92 1.92", "Rh 0.00 -1.92 1.92", "Rh 1.92 -1.92 0.00", "Rh -1.92 0.00 -1.92", "Rh 0.00 1.92 -1.92"]}, "Bader_charges_and_volumes_in_PBEsol": "Ag +0.02 e and 13.5 Å³", "elastic_dipole_eV": {"PBEsol": [5.2, 5.2, 5.2, 0.0, 0.0, 0.0], "r²SCAN": [5.5, 5.5, 5.5, 0.0, 0.0, 0.0], "RPBE": [5.3, 5.3, 5.3, 0.0, 0.0, 0.0]}, "relaxation_volume_Å3": {"PBEsol": 2.8, "r²SCAN": 3.1, "RPBE": 3.6}, "slopes_of_the_formation_energy": {"meV_per_%_of_biaxial_strain": {"(1 1 1)": {"PBEsol": -77, "r²SCAN": -80, "RPBE": -79}}, "meV_per_%_of_strain_under_uniaxial_stress": {"[1 0 0]": {"PBEsol": -20, "r²SCAN": -21, "RPBE": -21}}}, "agreement_of_the_methods": "Each of the defect's volumes and slopes has 3 methods. Of the 3 that aren't close to zero, they agree on every sign, and their range is a median 5% of the largest size.", "series_in_PBEsol": {"hydrostatic_pressure": {"volume_change_%": [-1.5, 0.0, 1.5], "pressure_GPa": [4.63, 0.0, -4.26], "defect": {"change_in_formation_energy_meV": [78, 0, -78], "mean_distance_from_Ag_to_its_12_nearest_Rh_Å": [2.696, 2.711, 2.726]}}, "biaxial_strain_on_(1 1 1)": {"strain_%": [-2.0, -1.0, 0.0, 1.0, 2.0], "stress_GPa": [-14.8, -6.96, 0.0, 6.14, 11.53], "volume_change_per_unit_strain": 1.47, "defect": {"change_in_formation_energy_meV": [140, 73, 0, -80, -167], "mean_distance_from_Ag_to_its_12_nearest_Rh_Å": [2.681, 2.696, 2.711, 2.727, 2.743]}}, "uniaxial_stress_along_[1 0 0]": {"strain_%": [-1.0, 0.0, 1.0], "stress_GPa": [-3.49, 0.0, 3.43], "volume_change_per_unit_strain": 0.39, "defect": {"change_in_formation_energy_meV": [18, 0, -22], "mean_distance_from_Ag_to_its_12_nearest_Rh_Å": [2.707, 2.711, 2.715]}}}, "run_times": ["PBEsol relaxation, in the DFT code (108 atoms): 44 s on 32 vCPUs (AMD EPYC).", "PBEsol relaxation and search for lower states of the perfect supercell, in the DFT code (108 atoms): 90 s on 32 vCPUs (AMD EPYC).", "PBEsol relaxation and search for lower states, in the DFT code (108 atoms): 317 s on 32 vCPUs (AMD EPYC).", "PBEsol relaxations and searches for lower states under strain of the perfect supercell, in the DFT code, 3 runs (108 atoms): 235 to 547 s each on 32 vCPUs (AMD EPYC).", "PBEsol relaxations and searches for lower states under strain, in the DFT code, 3 runs (108 atoms): 523 to 1,258 s each on 32 vCPUs (AMD EPYC).", "r²SCAN relaxation and search for lower states of the perfect supercell, in the DFT code (108 atoms): 166 s on 32 vCPUs (AMD EPYC).", "r²SCAN relaxation and search for lower states, in the DFT code (108 atoms): 722 s on 32 vCPUs (Intel Xeon).", "RPBE relaxation and search for lower states of the perfect supercell, in the DFT code (108 atoms): 82 s on 32 vCPUs (AMD EPYC).", "RPBE relaxation and search for lower states, in the DFT code (108 atoms): 329 s on 32 vCPUs (AMD EPYC)."]}